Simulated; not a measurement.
{"formula": "CaPd2Bi", "space_group": "Fm-3m", "property": "plasma frequency and Fermi velocity", "method": {"name": "r²SCAN", "program": "The DFT code and BoltzTraP2 26.3.1", "known_error": "In our tests on 28 metals, its plasma frequencies missed the measured ones by 13% in the median and were mostly too high, most of all in the magnets Fe and FeSn, at 1.7 and 2.6 times the measured."}, "notes": ["BoltzTraP2 interpolated the bands from 220 irreducible k-points. The sums over the Fermi surface are at 300 K, without spin–orbit coupling. The plasma frequency is Drude's, unscreened. All electrons are taken to have one mean free path λ, which isn't calculated. Correlations that make electrons heavier are left out."], "values": {"plasma_frequency_eV": 5.24, "rms_fermi_velocity_1e5_m_per_s": 7.22, "resistivity_times_mean_free_path_1e-16_ohm_m2": 13.5}, "structure": {"cell": {"a": 6.879}, "sites": [["Ca", "4a", 0, 0, 0], ["Pd", "8c", 0.25, 0.25, 0.25], ["Bi", "4b", 0.5, 0.5, 0.5]], "relaxed_in": "r²SCAN", "starting_structure": "a calculated one from the Open Quantum Materials Database"}, "ground_state": {"method": "r²SCAN", "program": "dft", "energy_above_hull_meV_per_atom": 43, "magnetic_order": "none"}, "notes_on_the_results": {"notes": ["On their own k-mesh, these sums have 0.41 states per eV and atom at the Fermi level.", "The remaining notes are on the crystal's structure and ground state.", "Another structure of this formula, one from Alexandria in space group Pmmn, lies 22 meV per atom below the crystal."]}, "run_times": {"this_property": ["r²SCAN single point with band energies, 5 runs (4 atoms, 8×8×8 k-mesh): from 8 s (bands at 45 k-points) to 17 s (bands at 320 k-points) on 4 vCPUs (AMD EPYC), summing to 55 s.", "BoltzTraP2, band interpolation and Boltzmann transport, 3 runs (4 atoms, 3 bands): from 8 s (104 irreducible k-points) to 10 s (220 irreducible k-points) on 4 vCPUs (AMD EPYC), summing to 27 s.", "Together these used 5.5 vCPU-minutes."]}}